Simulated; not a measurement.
{"formula": "BaAg2InGe", "space_group": "Imm2", "property": "optical response and colour of a metal", "method": {"name": "r²SCAN", "program": "dft", "known_error": "In our tests on 21 metals, its reflectance near 633 nm missed the measured one by 4 percentage points in the median, but by 19 to 28 in copper, TiN and AuAl₂, and in an earlier test by 38 in VN."}, "notes": ["The spectrum is that of independent particles, without local fields or spin–orbit coupling. The free electrons' damping isn't calculated, but taken as 0.1 eV. The transitions between bands are smeared by 0.1 eV, and their lifetimes, which would smooth peaks and dips, are left out.", "A reflectance is a flat surface's at normal incidence, and the colour is that of its mirror reflection in daylight. They and ε are means over polarisations. The film is free-standing and has that mean ε, and the sunlight is AM1.5G. The sphere is far smaller than the wavelength, and a value for a range is a mean over photon energy. The dip is the lowest clear local minimum from 390 to 750 nm, and its place is only rough.", "r²SCAN puts the filled d bands of Ag too high, so any transitions from them begin too low, in a true metal by some tenths of an eV.", "The lowest plasmon is taken as the first energy at which ε₁ rises through zero with an ε₂ under 2, or under 5 if that zero is sharp. The strongest peak of energy loss can lie far higher. Over 8 eV ε₁ often grazes zero, so the plasmon can be many eV wide, and another zero could have counted. Its energy hasn't been tested against measurement."], "values": {"unscreened_plasma_energy_of_free_electrons_eV": 3.99, "least_unscreened_plasma_energy_over_polarisations_eV": 3.26, "polarisation_of_plasmon_and_onset": "along c", "lowest_plasmon_eV": 10.4, "interband_onset_eV": null, "reflectance_percent": {"450 nm": 54, "550 nm": 53, "633 nm": 48, "650 nm": 48}, "permittivity_at_633_nm": {"ε1": 5.2, "ε2": 17}, "dip_in_reflectance": {"wavelength_nm": 610, "reflectance_percent": 47}, "interband_ε2": {"0.5 eV": 18, "0.75 eV": 16, "1 eV": 14, "1.25 eV": 16, "1.5 eV": 20, "2 eV": 16, "3 eV": 12, "5 eV": 5.6}, "colour_CIELAB": {"L*": 77, "a*": -6, "b*": -2, "C*": 6}, "sunlight_absorbed_by_an_opaque_piece_percent": 47, "daylight_through_a_10_nm_film_percent": 21, "width_of_hyperbolic_range_eV": 0.0, "absorption_of_a_small_sphere_in_water_um2_per_um3": {"400 to 700 nm": 16, "700 to 1350 nm": 6.1}, "mean_interband_ε2_from_800_to_2500_nm": 17}, "structure": {"cell": {"a": 4.501, "b": 4.681, "c": 11.822}, "sites": [["Ba", "2a", 0, 0, 0], ["Ag", "2a", 0, 0, 0.3852], ["Ag", "2b", 0, 0.5, 0.7274], ["In", "2b", 0, 0.5, 0.2508], ["Ge", "2a", 0, 0, 0.6108]], "relaxed_in": "r²SCAN", "starting_structure": "a calculated one from the Alexandria database"}, "ground_state": {"method": "r²SCAN", "program": "dft", "energy_above_hull_meV_per_atom": 24, "magnetic_order": "none"}, "notes_on_the_results": {"notes": ["The free electrons' plasma energy is 3.99 eV (3.3 along a, 4.1 along b and 4.5 along c). The plasmon is given for light polarised along c, where the crystal conducts best. That polarisation's ε₁ first rises through zero at 0.94 eV, but with an ε₂ of 15 that is too damped to count as a plasmon. The lowest zero that is sharp, or has little loss, is the plasmon at 10.40 eV.", "Up to 8 eV, the mean ε₂ of the transitions between bands has local peaks of 18 at 0.6 eV, 20 at 1.5 eV and 26 at 2.3 eV. For light polarised along c, the ε₂ of the transitions between bands is already over 1 at 0.3 eV, the lowest energy that is looked at, so no onset is given. A clear window, in which it stays under 1 just above the plasmon, is looked for only where the plasmon lies under 5 eV.", "The absorption of a small sphere of it in water has no strong, clear peak between 0.5 and 5 eV, but rises to 98 μm² per μm³ by 5 eV. The sphere's plasmon needs ε₁ near −3.5 and a small ε₂.", "From 0.68 eV to 1.33 eV, ε₁ is negative for one polarisation and positive for another, and that is the widest of several such stretches. But to count as hyperbolic it has to be larger in size than ε₂ in both, and no such range is 0.05 eV wide. Within that stretch it comes nearest at 0.82 eV, where ε is 8.2 + 9.6i along a, −12 + 28i along b and −13 + 14i along c."]}, "run_times": {"this_property": ["r²SCAN single point with independent-particle optics (5 atoms, 480 k-points, 240-point k-mesh for the optics, 80 bands, k·p interpolation between the k-points): 58 s on 4 vCPUs (AMD EPYC)."]}}